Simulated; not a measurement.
{"formula": "Ti5Mn3", "space_group": "P4/mmm", "property": "magnetocrystalline anisotropy and orbital moments", "method": {"name": "r²SCAN with spin–orbit coupling, in the projected form, by second variation, summed by tetrahedra", "program": "dft", "known_error": "On 20 ferromagnetic metals in our tests, given their measured structures and orders, it had the measured easy direction for 16 and the anisotropy constant within a factor of two for 10, but another order can reverse its sign. r²SCAN has no unique form for spins that can tilt. On 60 random magnets with small cells, in the DFT code but with smearing, older PAW data and coarser k-meshes, the spin–orbit part in its multicollinear form, which we trust less, differed from the projected form's by a median of 21%, and had the other sign for 6. In the projected form, second variation came within 10% of self-consistent runs for 56 of the 58 of those that had both."}, "notes": ["The anisotropy is for 0 K, and includes the dipolar energy. We haven't tested the orbital moments against measurements.", "The remaining notes are on the crystal's structure and ground state.", "r²SCAN can give a metal moments that are too large, or that the real one lacks, and can choose the wrong order."], "values": {"anisotropy_constant_MJ_per_m3": -0.1, "anisotropy_energy_meV_per_magnetic_atom": -0.014, "easy_plane_at_right_angles_to": "c", "direction_is_clear_of_the_k_point_error": true, "spin_magnetisation_T": 0.15, "orbital_moments_μB": {"spins along c": {"Ti1": -0.008, "Ti2": -0.011, "Ti3": -0.01, "Mn1": 0.009, "Mn2": 0.012}, "spins along a": {"Ti1": -0.009, "Ti2": -0.012, "Ti3": -0.012, "Mn1": 0.011, "Mn2": 0.014}}}, "structure": {"cell": {"a": 3.021, "c": 12.645}, "sites": [["Ti", "1a", 0, 0, 0], ["Ti", "2g", 0, 0, 0.2288], ["Ti", "2h", 0.5, 0.5, 0.3888], ["Mn", "1b", 0, 0, 0.5], ["Mn", "2h", 0.5, 0.5, 0.121]], "relaxed_in": "r²SCAN", "starting_structure": "a calculated one from the Alexandria database"}, "ground_state": {"method": "r²SCAN", "program": "dft", "energy_above_hull_meV_per_atom": 24, "magnetic_order": "ferrimagnetic"}, "notes_on_the_results": {"notes": ["In the calculated order, spins are opposed in all of the Mn2–Ti2 pairs at 2.53 Å and in none of the Mn1–Mn1 pairs at 3.02 Å. An element's sites are numbered as they come in the structure. The real crystal's pattern can be another.", "Spin–orbit coupling is added to the collinear state by second variation. In r²SCAN the spin moments within atomic spheres are Ti1 0.59, Ti2 0.70, Ti3 0.62, Mn1 −0.68, Mn2 −1.29 μB. The magnetic atoms are taken to be those of Ti2, Mn1 and Mn2.", "The spins lie in the plane at right angles to c. Along c they cost 0.0144 meV per magnetic atom more, so K = −0.100 MJ/m³, to within about 0.014 from the k-points and how they are summed.", "In meV per magnetic atom, the energy along a less that along c is made of −0.0027 from spin–orbit coupling in second variation with smearing, −0.0041 from removing the smearing and −0.0076 from the dipolar fields between the atoms (without a sample's shape). Half the change in each element's spin–orbit energy is Ti −0.0039, Mn +0.0008. That splits what two elements cause together equally between them, and would add up to the first part if second order were exact. The shares leave out what removing the smearing adds, so they are at best a rough guide to which element causes the anisotropy.", "Orbital moments are means over a site's atoms, projected on orthogonalised (Löwdin) atomic orbitals, in second variation, and positive where parallel to the atom's spin.", "The anisotropy field 2|K|/M would be 1.64 T, but no field, magnetic hardness or energy product is given as a value where μ₀M is under 0.2 T.", "The dipolar part is summed over the spin density of the run without spin–orbit coupling. It leaves out each atom's field on itself, taking an atom to be all the points that lie nearest to it. With touching spheres as the atoms, it would be −0.0072 meV per magnetic atom, in place of −0.0076.", "In its projected form, r²SCAN sees the spin density only along the direction that is being tested, so a tilt of the spins away from that direction has no exchange field.", "The finest k-mesh has 2,304 points. The directions' energies are summed on it by tetrahedra, which have no smearing but converge more slowly with the k-mesh. The density, the spin and orbital moments and the elements' shares have a Gaussian smearing of 0.1 eV. The PAW data and the cutoff, of 528 eV, are the defaults of the DFT code."]}, "run_times": {"this_property": ["r²SCAN single point (8 atoms, 288 k-points, spin-polarised): 23 s on 4 vCPUs (Intel Xeon).", "NumPy and SciPy, dipolar sum over the spin density: 4 s on 4 vCPUs (Intel Xeon).", "r²SCAN single point with force-theorem magnetic anisotropy, continued from the converged state (8 atoms, 288 k-points, 2,304-point k-mesh for the non-self-consistent bands, spin-polarised): 2.6 min on 4 vCPUs (Intel Xeon).", "Together these used 12 vCPU-minutes."]}}